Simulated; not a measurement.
{"formula": "Rb3K2AuSb2", "space_group": "R-3m", "property": "band gap", "method": {"name": "HSE06, without phonons or spin–orbit coupling, but for the values that name the coupling", "program": "dft", "known_error": "In our tests on 150 semiconductors to which it gave 1 to 4 eV, HSE06 missed the measured gap by 0.3 eV on average, and was up to about 1 eV too narrow in ionic ones."}, "notes": ["The change that spin–orbit coupling makes to the gap is from HSE06 made self-consistent with it.", "In our tests on 16 gaps under 4 eV, HSE06 with the coupling was 0.2 eV narrower than measured on average, and it can be 1 eV narrower in an ionic crystal.", "Coordinates of k are in the reciprocal axes of the conventional cell."], "structure": {"cell": {"a": 6.016, "c": 28.842}, "sites": [["Rb", "3a", 0, 0, 0], ["Rb", "6c", 0, 0, 0.1362], ["K", "6c", 0, 0, 0.2841], ["Au", "3b", 0, 0, 0.5], ["Sb", "6c", 0, 0, 0.408]], "relaxed_in": "r²SCAN+rVV10", "starting_structure": "a calculated one from the Open Quantum Materials Database"}, "values": {"band_gap_eV": 1.57, "gap_type": "indirect", "valence_top_at": "zone-boundary point k = (0, 0, 1.5)", "conduction_bottom_at": "Γ", "least_direct_gap_eV": 1.85, "least_direct_gap_at": "Γ", "band_gap_with_spin_orbit_eV": 1.39, "least_direct_gap_with_spin_orbit_eV": 1.69}, "ground_state": {"method": "r²SCAN+rVV10", "program": "dft", "energy_above_hull_meV_per_atom": 0, "band_gap_eV": 1.41, "band_gap_with_spin_orbit_eV": 1.24, "magnetic_order": "none"}, "run_times": {"this_property": ["HSE06 single point with band energies, 2 runs (8 atoms): 10 s (16 k-points, bands at 1 k-point) and 18 s (49 k-points, bands at 4 k-points) on 16 vCPUs (AMD EPYC).", "HSE06+SOC single point with band energies (8 atoms, 16 k-points, bands at 1 k-point): 52 s on 16 vCPUs (AMD EPYC).", "Together these used 21 vCPU-minutes."]}}